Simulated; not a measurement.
{"formula": "NiSbP", "space_group": "P2_13", "property": "Mössbauer parameters", "of": {"nucleus": "121Sb"}, "method": {"name": "r²SCAN", "program": "dft", "known_error": "In our tests its isomer shifts missed 16 measured ones by 0.5 mm/s on average, and its quadrupole couplings missed 83 measured ones of various elements, three of them Sb's, by 10% in the median."}, "notes": ["The parameters are for atoms at rest. Velocities are for the γ ray of 37.13 keV. The coupling is eQVzz, for the ground level's tabulated quadrupole moment Q of −543 mb (Stone, IAEA, INDC(NDS)-0833, 2021).", "The isomer shift is against InSb, from the density at the nucleus by a straight line that is fitted to the measured shifts of 16 sites. In our tests that line put InSb itself at +0.47 mm/s, and not at zero. How well it ranks similar crystals hasn't been tested.", "Spin–orbit coupling is left out, which can move the gradients at and beside Sb. In our tests it moved some heavy elements' by next to nothing, and Bi's in Bi₂Se₃ by over half."], "structure": {"cell": {"a": 5.858}, "sites": [["Ni", "4a", 0.2715, 0.2715, 0.2715], ["Sb", "4a", 0.626, 0.626, 0.626], ["P", "4a", 0.8754, 0.8754, 0.8754]], "relaxed_in": "r²SCAN", "starting_structure": "a calculated one from the Alexandria database"}, "values": {"sites": {"Sb": {"isomer_shift_mm_per_s": -1.25, "quadrupole_coupling_mm_per_s": -4.31, "Vzz_1e21_V_per_m2": 9.84, "asymmetry": 0, "Vzz_axis": "along ⟨111⟩ (towards a neighbouring P)"}}}, "ground_state": {"method": "r²SCAN", "program": "dft", "energy_above_hull_meV_per_atom": 92, "magnetic_order": "none"}, "notes_on_the_results": {"notes": ["By Löwdin's projections, Sb's valence shell holds 1.72 s and 3.13 p electrons, of which the p orbital along the axis of Vzz holds 0.90 electrons, and the two across it 1.11 each on average. These counts move charge from anions to cations, so they compare only between sites with like neighbours, and to about 0.03 electron. In our tests such counts followed large changes of a gradient, but not always those of about 10%. In a few test crystals an s electron was worth about −19 mm/s of shift, and a p electron +1."]}, "run_times": {"this_property": ["r²SCAN single point with electric field gradients (12 atoms, 1,024 k-points): 12 s on 16 vCPUs (AMD EPYC).", "r²SCAN single point with electric field gradients (12 atoms, 432 k-points): 21 s on 4 vCPUs (AMD EPYC).", "r²SCAN single point (12 atoms, 432 k-points): 32 s on 4 vCPUs (AMD EPYC).", "Together these used 6.7 vCPU-minutes."]}}